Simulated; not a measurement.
{"formula": "BaMoO4", "space_group": "P2_1/m", "property": "point defect", "of": {"defect": "interstitial O"}, "method": {"name": "r²SCAN supercell at one k-point, searched from several starting structures in PBEsol, corrected for its size, and set against HSE06's band edges", "program": "VASP 6.6.1, with our DFT code for the band edges and the permittivity, and pydefect 0.10.1 for the correction"}, "notes": ["Charges from +4 to −2 were calculated, in a supercell of 48 atoms whose images lie 9.5 Å apart. There, at one mean-value k-point, away from Γ, VASP relaxed 25 defect structures with PBEsol, and then, with r²SCAN, the best at each charge that the defect held. A relaxation stops, often at its first step in the second functional, once it is predicted to gain under 4 meV more in the first or 8 meV in the second, and that gain is counted. One that runs out of steps may have up to 50 meV left. The size correction (after Kumagai and Oba) uses a static permittivity of 7.8 to 12.2 by axis.", "Each charge's spin was chosen at a k-point that splits degenerate levels, and in PBEsol unless another came close there, so a higher one may be the true one. Only its likeliest places were calculated, so a lower one may have been missed. Only the nearest neighbours are listed, so longer bonds may be left out.", "The remaining notes are on the crystal's structure and ground state.", "In a wide-gap oxide of Ti, V, Nb, Ta, Mo or W, the gap in r²SCAN is typically 0 to 15% below the measured edge of absorption, by our tests."], "caution": "Some of these results are doubtful; see the notes after them.", "structure": {"cell": {"a": 4.746, "b": 5.871, "c": 7.492, "beta": 98.77}, "sites": [["Ba", "2e", 0.1579, 0.25, 0.3157], ["Mo", "2e", 0.4341, 0.25, 0.789], ["O", "2e", 0.3615, 0.25, 0.012], ["O", "2e", 0.8044, 0.25, 0.7893], ["O", "4f", 0.3055, 0.0088, 0.6559]], "relaxed_in": "r²SCAN", "starting_structure": "a calculated one from the Alexandria database"}, "values": {"stable_charges": null, "transition_levels": null, "formation_energy_with_fermi_level_at_valence_band_top_eV": null, "formation_energy_with_fermi_level_in_mid_gap_eV": null}, "ground_state": {"method": "r²SCAN", "program": "our DFT code", "energy_above_hull_meV_per_atom": 55, "magnetic_order": "none"}, "notes_on_the_results": {"notes": ["The band edges are HSE06's, by our DFT code, 5.6 eV apart. Aligned by the mean electrostatic potential, HSE06's valence-band top lies 0.72 eV below r²SCAN's, and its conduction-band bottom 0.38 eV above r²SCAN's, whose gap is 4.50 eV with the supercell's settings. Unless it is said below, a deep level stays put while those edges move, so its depth changes by that edge's shift.", "The defect's levels aren't settled, since at a charge of +4 the whole cell rearranged. Started from the same rearrangement, the perfect supercell gains nothing that matters in PBEsol, so the rearrangement is the defect's own, and reaches too far for this cell.", "The study goes on without counting those runs of the defect, so none of the numbers below is settled. That leaves no calculated state at a charge of +4, though one there may be stable. It may lie far lower, so any formation energy below may be far too high, and any charge beyond those that were calculated is a guess. As the Fermi level rises through the gap, the defect's charge goes from +2 to 0, then −2. (+2/0) lies 1.42 eV above the valence-band top and 4.18 eV below the conduction-band bottom. It takes more than one electron at once, but there the charge +1 lies 0.01 eV higher, so near that a negative U isn't shown. (0/−2) lies 2.83 eV above the valence-band top and 2.76 eV below the conduction-band bottom. It takes more than one electron at once (negative U), and there the charge −1 lies 0.11 eV higher.", "At a charge of −2, it has 2 Mo at 1.90 to 2.31 Å and 1 Ba at 2.69 Å, and one O atom has moved 1.2 Å away from it. At a charge of 0, it has 1 O at 1.53 Å. At a charge of +2, with two unpaired electrons and 92% of the atoms' spin on two O, it has 1 O at 1.23 Å, and one Mo atom has moved 1.0 Å away from it.", "Formation energy, not settled: 2.04 eV with the Fermi level in mid-gap (−0.80 eV at the valence-band top and −3.48 eV at the conduction-band bottom), under the conditions of growth that favour the defect most, with a chemical potential, counted from the element at 0 K, of −1.10 eV for O, in equilibrium with O₂ gas at 1000 K and 1 bar. Under the conditions that favour it least, it costs 1.93 eV more. Where the energy is below zero, the defect would form until it had moved the Fermi level.", "At a charge of −1 the defect can capture an electron from the conduction-band bottom, which frees 2.87 eV. Its luminescence isn't settled, since its levels aren't, so these numbers are only for information. The atoms then move, by 5.7 amu^½ Å in mass-weighted distance, and give 1.87 eV to phonons, so the emission peaks at 1.00 eV. Of that relaxation, 0.54 eV is the correction for the cell's size, mostly for the ions' polarisation beyond it. The motion and its forces are only those within the cell. By the forces that set off that motion, the phonons' mean energy is 50 meV, and so the Huang–Rhys factor is 37. That makes the band 0.72 eV wide at half its height in the cold, and 0.83 eV at 300 K. The two states' parabolas cross 0.13 eV up, which is the classical barrier to capture without light. Any error in HSE06's gap passes into these energies. This capture is at the level (−1/−2), 2.73 eV above the valence-band top and 2.87 eV below the conduction-band bottom. That isn't among the levels above, since the state at a charge of −1 misses being stable by 0.11 eV where it comes nearest. In that state, with one unpaired electron and 84% of the atoms' spin on two O, it has 2 Mo at 1.94 to 2.47 Å, 1 O at 2.20 Å and 1 Ba at 2.71 Å, and one O atom has moved 1.1 Å away from it.", "At a charge of +4, +2 and 0 at least one starting structure didn't settle, or rearranged the whole cell, and is left out.", "These further numbers aren't settled. A state at a charge of +4 isn't counted, since the whole cell rearranged. If it is counted, then by r²SCAN's own states, at +4, +3, +2, +1, 0, −1 and −2, (+4/+2) lies 0.34 eV above the valence-band top.", "The remaining notes are on the crystal's structure and ground state.", "The crystal lies 55 meV per atom above another structure of this formula, a measured one (COD 2300459) in space group I4_1/a."], "on_the_method": {"known_error": "This sort of defect wasn't checked systematically, but donors' levels deeper than 0.1 eV were 0.4 eV from measured ones on average, and anion vacancies' 0.6 eV; formation energies were 0.5 eV off for Schottky and Frenkel pairs, nearly all in halides, and a like calculation of neutral oxygen vacancies was 0.8 eV off."}}, "run_times": {"this_property": ["Our DFT code, r²SCAN single point (12 atoms, 40 k-points): 5 s on 4 vCPUs (AMD EPYC).", "Our DFT code, HSE06 single point with band energies (12 atoms, 30 k-points, bands at 9 k-points): 47 s on 16 vCPUs (AMD EPYC).", "Our DFT code, r²SCAN single point with band energies (12 atoms, 90 k-points, bands at 4 k-points): 6 s on 4 vCPUs (AMD EPYC).", "Our DFT code, r²SCAN DFPT Γ-point phonons, permittivity and Born charges with their ground state (12 atoms, 40 k-points, further k-points of its own for the field's response): 26 s on 16 vCPUs (Intel Xeon).", "pydefect, finite-size charge corrections, 29 runs: 2 to 3 s each on 4 vCPUs (AMD EPYC), summing to 72 s.", "Its runs, timed or not, include those on the perfect crystal, and any on an element, but not those behind its hull of competing phases."]}}